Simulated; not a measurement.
{"formula": "Ba2Y2Zn8O13", "space_group": "Cm", "property": "relaxed structure and formation energy", "method": {"name": "r²SCAN", "program": "dft", "known_error": "On oxides and halides in our tests, it missed measured formation enthalpies by 0.07 eV per atom and volumes by 1% on average. Its competing phases and elements may have used one too. Put on one zero, their energies agreed within 0.13 meV per atom in nine of ten, but about one magnetic run in fifty ended in another state."}, "notes": ["The hull is built from a list of measured and predicted phases of these elements, in the same method. Most of those were relaxed by a learned potential and then loosely by DFT, which in a few left the potential's cell as it was.", "In our tests the cohesive energies of 22 transition metals missed by 0.4 eV per atom on average, and a compound carries its elements' errors in proportion.", "A label such as Ba1 counts that element's sites, in the structure's order.", "The formation energy is relative to bcc Ba, hcp Y (ferromagnetic in r²SCAN, unlike the real metal; the moments lower that metal by about 40 meV per Y atom), hcp Zn and O₂ molecules.", "Our list of phases has no other structure of this formula, so none was compared.", "The gap of an oxide of Zn, Cd, In or tetravalent Sn in r²SCAN is often half the real one."], "caution": "Some of these results are doubtful; see the notes after them.", "structure": {"cell": {"a": 10.97, "b": 6.388, "c": 10.146, "beta": 90.23}, "sites": [["Ba", "2a", 0, 0, 0], ["Ba", "2a", 0.3312, 0, 0.4948], ["Y", "2a", 0.3061, 0, 0.1337], ["Y", "2a", 0.9953, 0, 0.6271], ["Zn", "2a", 0.5038, 0, 0.785], ["Zn", "2a", 0.6582, 0, 0.5516], ["Zn", "2a", 0.6858, 0, 0.065], ["Zn", "2a", 0.8381, 0, 0.3066], ["Zn", "4b", 0.0712, 0.2502, 0.3147], ["Zn", "4b", 0.2509, 0.2391, 0.8078], ["O", "2a", 0.1717, 0, 0.281], ["O", "2a", 0.1905, 0, 0.7101], ["O", "2a", 0.6616, 0, 0.2515], ["O", "2a", 0.674, 0, 0.7493], ["O", "2a", 0.8258, 0, 0.4964], ["O", "4b", 0.0486, 0.2704, 0.5032], ["O", "4b", 0.2091, 0.2314, -0.0024], ["O", "4b", 0.4174, 0.2591, 0.2154], ["O", "4b", 0.4294, 0.2631, 0.7912]], "relaxed_in": "r²SCAN", "before_relaxation": {"source": "a calculated one from the Materials Project", "space_group": "Cm", "cell": {"a": 11.177, "b": 6.474, "c": 10.384, "beta": 90.34}, "sites": [["Ba", "2a", 0, 0, 0], ["Ba", "2a", 0.2878, 0, 0.5077], ["Y", "2a", 0.3021, 0, 0.1431], ["Y", "2a", 0.9857, 0, 0.6325], ["Zn", "2a", 0.4947, 0, 0.7824], ["Zn", "2a", 0.6548, 0, 0.559], ["Zn", "2a", 0.6865, 0, 0.0763], ["Zn", "2a", 0.8337, 0, 0.3129], ["Zn", "4b", 0.0639, 0.2516, 0.3203], ["Zn", "4b", 0.244, 0.2416, 0.8176], ["O", "2a", 0.1631, 0, 0.2796], ["O", "2a", 0.1738, 0, 0.7318], ["O", "2a", 0.6569, 0, 0.2598], ["O", "2a", 0.6657, 0, 0.7558], ["O", "2a", 0.8234, 0, 0.5019], ["O", "4b", 0.0669, 0.2487, 0.5097], ["O", "4b", 0.2105, 0.2327, 0.0064], ["O", "4b", 0.4127, 0.2592, 0.2222], ["O", "4b", 0.4205, 0.2634, 0.7906]]}}, "values": {"formation_energy_eV_per_atom": -2.242, "energy_above_hull_meV_per_atom": 45, "cohesive_energy_eV_per_atom": 4.68, "band_gap_eV": 2.08, "gap_is_direct": true, "least_direct_gap_eV": 2.08, "density_g_per_cm3": 5.53, "volume_Å3_per_atom": 14.22, "magnetic_order": "none", "dimensions_of_bonding": 3, "is_polar": true, "nearest_neighbours_Å": {"Zn–O": 1.86, "Y–O": 2.1, "Ba–O": 2.68}, "neighbours": {"Ba1": "7 O (6 at 2.71 to 2.82 and 1 at 3.41 Å) [3 more O at 3.62 Å]", "Ba2": "8 O (4 at 2.68 to 2.80 and 4 at 3.19 to 3.42 Å) [4 more O at 3.55 to 3.61 Å]", "Y1": "5 O (1 at 2.10, 2 at 2.22 and 2 at 2.28 Å) [YO₅ square pyramid]", "Y2": "6 O at 2.22 to 2.37 Å [YO₆ octahedron, angles 80 to 102°]", "Zn1 and Zn3": "3 O at 1.86 to 1.91 Å [ZnO₃ trigonal plane]", "Zn2, Zn4, Zn5 and Zn6": "4 O at 1.92 to 2.01 Å [ZnO₄ tetrahedron, angles 97 to 121°]", "O1 and O8": "2 Zn at 1.96 to 2.00 Å, 1 Y at 2.10 to 2.22 Å and 2 Ba (1 at 2.78 to 2.82 and 1 at 3.41 to 3.42 Å)", "O2, O6, O7 and O9": "2 Zn at 1.86 to 1.98 Å (103 to 112° apart), 1 Y at 2.22 to 2.37 Å and 1 Ba at 2.68 to 2.80 Å", "O3 and O4": "4 Zn at 1.90 to 2.01 Å", "O5": "2 Zn at 1.92 and 1.93 Å (111° apart), 1 Y at 2.28 Å and 2 Ba at 3.19 Å"}, "shortest_distances_of_other_pairs_Å": {"Zn–Zn": 2.92, "Ba–Zn": 3.49, "Y–Zn": 3.52, "Ba–Y": 3.62}, "lowest_mixture_of_other_formulas": [{"formula": "ZnO", "space_group": "P6_3mc", "share_of_atoms": 0.5, "formation_energy_eV_per_atom": -1.636, "structure_is_from": "the Materials Project"}, {"formula": "Ba5Y8Zn4O21", "space_group": "I4/m", "share_of_atoms": 0.38, "formation_energy_eV_per_atom": -3.152, "structure_is_from": "the Materials Project"}, {"formula": "BaZnO2", "space_group": "P3_121", "share_of_atoms": 0.12, "formation_energy_eV_per_atom": -2.263, "structure_is_from": "the Materials Project"}], "energy_above_that_mixture_meV_per_atom": 45}, "notes_on_the_results": {"notes": ["DFT reaches this structure both by itself and after a learned potential has taken the relaxation's first steps. No distortion of lower symmetry was looked for, except any that an order of spins or orbitals brings, so the crystal may be unstable against one.", "The crystal's relaxation moved far from the starting structure.", "Through its 7 O, Ba1 shares a face with 1 Y, edges with 1 Y and 3 Zn, and corners with 3 Ba, 2 Y and 8 Zn. Through its 8 O, Ba2 shares a face with 1 Y, edges with 2 Y and 5 Zn, and corners with 5 Ba, 1 Y and 6 Zn. Through its 5 O, Y1 shares faces with 2 Ba, and corners with 2 Ba and 10 Zn. Through its 6 O, Y2 shares edges with 3 Ba, and corners with 1 Ba and 12 Zn. Through its 3 to 4 O, each Zn shares edges with 0 to 3 Ba, and corners with 0 to 3 Ba, 2 to 3 Y and 5 to 6 Zn (Zn–O–Zn 96 to 117°).", "No moments survive from a start with parallel spins.", "The band gap is direct, at Γ."]}, "run_times": {"relaxation_and_ground_state": ["The learned potential PET-MAD, first guess at the structure, which DFT may not use (25 atoms): 32 s on 4 vCPUs (AMD EPYC).", "r²SCAN single point, 2 runs (25 atoms): 14 s (30 k-points, spin-polarised) and 23 s (120 k-points) on 16 vCPUs (AMD EPYC).", "r²SCAN single point (25 atoms, 24 k-points, spin-polarised): 51 s on 4 vCPUs (AMD EPYC).", "r²SCAN relaxation, 2 runs (25 atoms): 14 s (18 k-points, 7 steps) and 15 s (30 k-points, 5 steps) on 16 vCPUs (AMD EPYC).", "r²SCAN single point with band energies (25 atoms, 30 k-points, bands at 73 k-points): 17 s on 16 vCPUs (AMD EPYC).", "r²SCAN single point with band energies (25 atoms, 30 k-points, bands at 5 k-points): 32 s on 4 vCPUs (AMD EPYC).", "Together these used 30 vCPU-minutes."]}}